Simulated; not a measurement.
{"material": "amorphous SiO₂/largely crystalline HfO₂ with an oxide layer of 50% Dy and 50% Ra, at 3.6×10¹⁴ cations/cm²", "family": "thinner and thicker dipole layers between amorphous silica and largely crystalline hafnia", "design": {"dopant": "Ra", "codopant": "Dy", "share": 50, "cations": 4}, "added_cations_1e14_per_cm2": {"Dy": 1.81, "Ra": 1.81}, "method": "Learned potentials made this structure. NEP89 quenched the two films, and PET-MAD relaxed them, and then, with every mass set to 25 u, melted the middle of the stack at 5000 K, held it at 3200 K for 4.5 ps, cooled it to 1400 K in 9 ps and then to 100 K, and relaxed it. r²SCAN in our DFT code at 500 eV (PAW, Γ point, dipole correction) then relaxed it for up to 12 steps, towards 0.12 eV/Å. Atoms tagged 0 stayed where the potentials put them, and those tagged 2 moved as one body. The undoped stacks' and crystalline oxides' values were calculated beforehand in our DFT code, with the same PAW files. A threshold shift is the vacuum step of a blank, which is the same stack with a layer of HfO₂, less this stack's. The learned potential is poor for open 4f shells, so it melted Y in place of Dy, and only the DFT relaxation tells the two apart. There Dy is trivalent, with its 4f electrons held in the core, so their levels are left out of the gap. The blank's layer has as many cations as this one. What HSE06 adds to the blank is taken from a blank with eight. No cell was tested for whether bonds still join the silica to the hafnia.", "check_against_measurements": "At this dose the method failed its check. With La, Al and Y, mean shifts from the blank were 0.165 V off, where predicting no shift gives 0.166, though the three came out in the measured order. From the stack with no layer, which wasn't the check's zero, they were 0.05 V off. The measured values were interpolated or scaled from other doses, and the other elements and quantities are unchecked at this one. Measured with Dy alone, in other stacks: about −0.25 V from a 1 nm cap, of which an unknown share reached the interface (Van Elshocht et al., Journal of Vacuum Science and Technology B 27, 209, 2009). No measured shift was compared for Ra.", "limits": "There is no silicon channel, gate metal or fixed charge, and the layer was put at the interface by hand. The potentials have no explicit long-range electrostatics. PET-MAD's energies favour large dipoles more than r²SCAN's do, so it probably exaggerates differences between layers. The slab's free faces can set its gap. The melt's height is fixed by an assumed volume for each oxide, which the added thickness mostly repeats.", "note": "This is one small glass. Its step scatters from glass to glass by 0.6 to 1.2 V, depending on the layer, so only the mean of many is a prediction. A state's shares are as our DFT code divides it among the atoms, and another division would give other shares.", "caution": "Some of these results are doubtful; see the notes after them.", "zero_of_the_shifts": "The blank only adds HfO₂ to HfO₂, which should shift nothing, yet its vacuum step lies 0.21 ± 0.05 V from that of the stack with no layer, for an unknown cause. So the zero of these shifts is unsure by about that much, and those from the blank were mostly more negative than the measured ones.", "threshold_shift_of_all_cells_V": {"mean": -0.518, "standard_error": 0.079, "cells": 128, "mean_from_the_stack_with_no_layer": -0.305}, "r2SCAN": {"vacuum_step_hafnia_less_silica_eV": -0.01, "slab_gap_eV": 3.184, "highest_filled_state_shares": {"O": 0.95, "Si": 0.0, "Hf": 0.05, "Dy": 0.0, "Ra": 0.0}, "lowest_empty_state_shares": {"O": 0.42, "Si": 0.0, "Hf": 0.57, "Dy": 0.0, "Ra": 0.0}, "threshold_shift_V": -1.437, "largest_force_left_eV_per_angstrom": 0.038, "dopants": {"Dy": {"effective_coordination_number": 4.41, "oxygen_bond_angstrom": 2.208, "share_of_its_oxygens_on_Si": 0.56, "share_of_its_oxygens_on_Hf": 0.67}, "Ra": {"effective_coordination_number": 6.9, "oxygen_bond_angstrom": 2.825, "share_of_its_oxygens_on_Si": 0.27, "share_of_its_oxygens_on_Hf": 0.87}}, "Si_O_Si_bridges": 41, "oxygens_on_one_Si": 14, "O_O_bonds": 0}, "structure_from_the_learned_potentials": {"cell_angstrom": [10.5, 10.5, 28.0], "elements": "O Si O O O O Si O O O Si O O Si O O Si Si Si O O Si O O O Si Si O Si O O O Si O O Si Si O O Si O Si O Si O O O O Si Si O O Si O O Si O O Si O O O O O O O Si O O O Si O O O Hf O O O O O Hf O O Hf O O Hf O O O Hf O O O Hf O O O Hf O Hf O O O O O O O O O O O Hf O O Hf Hf Hf O O Hf O O Hf Hf Hf Hf Hf Hf Hf O O O Hf Hf Hf O O O O O O Hf O Dy Ra O Dy O Ra O O O", "tags": "010010001011001101110100101100110100100110001000000100100001011101101111112212221112112212212112212111222112122222112122222121222111111121111212111111111", "positions_angstrom": [[7.891, 5.193, 6.342], [9.202, 2.203, 10.666], [6.822, 0.282, 8.072], [1.609, 0.13, 8.023], [2.336, 1.257, 9.991], [0.536, 1.276, 5.901], [8.693, 3.921, 7.006], [8.406, 7.182, 8.043], [2.31, 9.566, 11.112], [0.491, 7.145, 7.936], [8.603, 4.995, 10.021], [7.881, 1.715, 9.852], [2.058, 3.404, 5.392], [9.74, 7.282, 8.982], [9.749, 6.122, 10.086], [6.875, 8.671, 9.959], [4.563, 2.6, 8.281], [1.387, 8.333, 10.563], [1.515, 3.452, 13.236], [7.262, 5.858, 10.441], [5.439, 8.671, 7.775], [8.892, 1.017, 13.551], [3.94, 5.146, 5.254], [1.858, 6.798, 5.663], [3.068, 5.186, 10.105], [4.308, 0.776, 5.952], [6.31, 7.214, 10.604], [10.222, 0.389, 14.257], [6.03, 9.64, 8.926], [7.02, 7.79, 5.869], [7.537, 7.835, 15.894], [4.16, 0.761, 11.969], [7.302, 1.797, 8.338], [10.403, 8.562, 9.844], [4.41, 7.724, 5.508], [0.564, 7.515, 6.339], [7.581, 8.76, 17.226], [9.622, 7.086, 5.712], [4.414, 2.258, 5.203], [3.324, 3.798, 10.914], [9.455, 1.541, 12.084], [1.221, 1.483, 8.825], [6.127, 2.892, 8.378], [3.434, 6.524, 5.989], [2.333, 2.084, 13.795], [3.928, 3.719, 7.326], [5.436, 10.142, 5.595], [4.317, 1.161, 7.544], [8.194, 6.815, 6.463], [3.628, 3.622, 5.737], [8.135, 2.38, 7.054], [2.182, 4.861, 13.645], [0.884, 2.815, 6.321], [3.536, 6.479, 7.599], [10.348, 1.79, 9.587], [1.424, 10.497, 6.401], [8.848, 4.271, 8.567], [2.868, 0.084, 5.664], [5.616, 8.594, 6.158], [8.956, 3.789, 11.026], [0.703, 9.109, 6.082], [6.027, 7.624, 12.147], [4.369, 3.706, 12.164], [4.739, 10.174, 9.833], [10.112, 3.799, 6.233], [4.037, 2.864, 9.776], [3.508, 6.492, 9.223], [1.507, 2.741, 7.838], [4.977, 6.852, 9.787], [8.33, 2.199, 14.538], [3.376, 0.213, 10.65], [2.439, 7.628, 9.573], [5.199, 5.596, 16.975], [6.365, 8.466, 18.232], [10.139, 0.58, 21.267], [8.392, 9.964, 20.98], [10.264, 0.443, 19.118], [6.64, 9.642, 22.792], [8.39, 7.24, 20.788], [8.387, 1.99, 20.781], [4.333, 2.178, 13.583], [5.224, 3.126, 17.769], [7.925, 4.911, 16.002], [4.889, 8.494, 22.369], [10.477, 4.806, 16.826], [7.865, 10.346, 17.012], [1.388, 8.496, 22.373], [1.388, 4.717, 20.983], [9.003, 8.248, 17.936], [4.888, 9.965, 20.978], [8.388, 3.241, 22.367], [0.051, 1.817, 16.802], [8.39, 4.715, 20.981], [5.172, 0.61, 14.372], [8.396, 1.12, 18.476], [3.14, 1.949, 22.736], [3.144, 7.2, 22.745], [10.211, 6.18, 19.181], [6.639, 5.829, 21.272], [2.885, 0.59, 19.076], [1.434, 5.463, 18.233], [0.212, 3.304, 14.187], [4.887, 4.717, 20.982], [6.636, 7.201, 22.74], [6.638, 1.949, 22.735], [2.167, 3.642, 18.452], [1.826, 3.406, 11.606], [4.885, 7.241, 20.785], [3.982, 8.186, 17.3], [4.887, 1.99, 20.781], [10.135, 1.948, 22.74], [1.388, 9.966, 20.98], [3.138, 0.58, 21.266], [1.386, 7.243, 20.79], [2.557, 5.675, 16.562], [9.368, 3.324, 15.864], [8.39, 8.493, 22.371], [1.705, 6.74, 13.543], [3.138, 9.642, 22.793], [1.385, 1.993, 20.783], [4.887, 3.241, 22.367], [10.14, 9.64, 22.796], [10.136, 7.198, 22.749], [3.662, 3.879, 16.783], [10.138, 5.831, 21.275], [1.488, 1.752, 18.534], [1.387, 3.244, 22.369], [6.641, 0.578, 21.265], [3.138, 5.832, 21.273], [1.244, 1.049, 15.315], [3.194, 6.078, 19.157], [2.01, 9.873, 15.924], [8.199, 2.898, 17.62], [10.466, 8.175, 19.253], [4.98, 6.978, 18.578], [6.721, 4.389, 17.678], [6.638, 4.39, 22.794], [6.614, 5.728, 19.113], [6.694, 0.734, 19.206], [3.274, 7.568, 14.343], [1.093, 7.43, 11.86], [10.138, 4.389, 22.797], [2.423, 7.947, 16.196], [3.137, 4.39, 22.796], [5.856, 9.849, 12.742], [5.706, 5.978, 14.329], [7.749, 10.457, 13.153], [9.414, 6.67, 16.333], [4.557, 3.558, 15.022], [4.874, 0.345, 17.35], [0.566, 7.258, 15.036], [1.131, 7.701, 17.794], [2.661, 2.039, 16.603]]}, "structure_after_r2SCAN": {"cell_angstrom": [10.5, 10.5, 28.0], "elements": "O Si O O O O Si O O O Si O O Si O O Si Si Si O O Si O O O Si Si O Si O O O Si O O Si Si O O Si O Si O Si O O O O Si Si O O Si O O Si O O Si O O O O O O O Si O O O Si O O O Hf O O O O O Hf O O Hf O O Hf O O O Hf O O O Hf O O O Hf O Hf O O O O O O O O O O O Hf O O Hf Hf Hf O O Hf O O Hf Hf Hf Hf Hf Hf Hf O O O Hf Hf Hf O O O O O O Hf O Dy Ra O Dy O Ra O O O", "tags": "010010001011001101110100101100110100100110001000000100100001011101101111112212221112112212212112212111222112122222112122222121222111111121111212111111111", "positions_angstrom": [[7.891, 5.193, 6.342], [9.205, 2.196, 10.65], [6.822, 0.282, 8.072], [1.609, 0.13, 8.023], [2.319, 1.233, 9.997], [0.536, 1.276, 5.901], [8.693, 3.921, 7.006], [8.406, 7.182, 8.043], [2.315, 9.545, 11.109], [0.491, 7.145, 7.936], [8.603, 4.991, 10.015], [7.875, 1.719, 9.847], [2.058, 3.404, 5.392], [9.74, 7.282, 8.982], [9.754, 6.111, 10.074], [6.885, 8.674, 9.942], [4.563, 2.6, 8.281], [1.386, 8.316, 10.567], [1.591, 3.377, 13.18], [7.258, 5.854, 10.383], [5.439, 8.671, 7.775], [8.953, 0.928, 13.49], [3.94, 5.146, 5.254], [1.858, 6.798, 5.663], [3.111, 5.178, 10.088], [4.308, 0.776, 5.952], [6.321, 7.212, 10.578], [10.298, 0.291, 14.151], [6.03, 9.64, 8.926], [7.02, 7.79, 5.869], [7.747, 7.727, 15.717], [4.217, 0.726, 11.911], [7.302, 1.797, 8.338], [10.395, 8.558, 9.848], [4.41, 7.724, 5.508], [0.564, 7.515, 6.339], [7.739, 8.676, 17.029], [9.622, 7.086, 5.712], [4.414, 2.258, 5.203], [3.361, 3.785, 10.894], [9.5, 1.505, 12.032], [1.221, 1.483, 8.825], [6.127, 2.892, 8.378], [3.434, 6.524, 5.989], [2.421, 2.013, 13.699], [3.928, 3.719, 7.326], [5.436, 10.142, 5.595], [4.317, 1.161, 7.544], [8.194, 6.815, 6.463], [3.628, 3.622, 5.737], [8.135, 2.38, 7.054], [2.282, 4.767, 13.6], [0.884, 2.815, 6.321], [3.536, 6.479, 7.599], [10.33, 1.806, 9.539], [1.424, 10.497, 6.401], [8.848, 4.271, 8.567], [2.868, 0.084, 5.664], [5.616, 8.594, 6.158], [8.939, 3.781, 11.021], [0.703, 9.109, 6.082], [6.06, 7.586, 12.117], [4.44, 3.681, 12.099], [4.713, 10.145, 9.779], [10.112, 3.799, 6.233], [4.021, 2.826, 9.755], [3.512, 6.498, 9.22], [1.507, 2.741, 7.838], [4.98, 6.876, 9.765], [8.398, 2.105, 14.474], [3.377, 0.189, 10.633], [2.433, 7.624, 9.557], [5.335, 5.502, 16.861], [6.507, 8.352, 18.0], [10.313, 0.462, 21.11], [8.565, 9.845, 20.823], [10.434, 0.268, 18.96], [6.813, 9.523, 22.634], [8.564, 7.122, 20.63], [8.561, 1.872, 20.623], [4.422, 2.149, 13.521], [5.352, 3.024, 17.642], [8.072, 4.818, 15.903], [5.062, 8.376, 22.212], [10.63, 4.67, 16.728], [8.0, 10.259, 16.785], [1.562, 8.378, 22.215], [1.561, 4.599, 20.825], [9.136, 8.206, 17.814], [5.062, 9.846, 20.82], [8.562, 3.123, 22.209], [0.145, 1.692, 16.692], [8.563, 4.597, 20.823], [5.217, 0.552, 14.304], [8.572, 0.976, 18.286], [3.314, 1.831, 22.579], [3.317, 7.082, 22.588], [10.34, 6.087, 19.023], [6.812, 5.711, 21.114], [3.036, 0.473, 18.934], [1.579, 5.36, 18.129], [0.275, 3.22, 14.087], [5.06, 4.598, 20.824], [6.809, 7.083, 22.582], [6.811, 1.831, 22.577], [2.297, 3.534, 18.332], [1.868, 3.38, 11.543], [5.058, 7.123, 20.628], [4.07, 8.116, 17.245], [5.06, 1.872, 20.623], [10.309, 1.83, 22.582], [1.562, 9.847, 20.822], [3.312, 0.462, 21.108], [1.559, 7.125, 20.633], [2.688, 5.595, 16.461], [9.474, 3.237, 15.789], [8.564, 8.375, 22.214], [1.833, 6.65, 13.476], [3.311, 9.524, 22.635], [1.559, 1.874, 20.625], [5.061, 3.123, 22.209], [10.314, 9.522, 22.638], [10.31, 7.08, 22.591], [3.791, 3.791, 16.697], [10.312, 5.713, 21.117], [1.653, 1.627, 18.393], [1.56, 3.125, 22.211], [6.814, 0.46, 21.107], [3.311, 5.713, 21.116], [1.336, 0.944, 15.205], [3.362, 5.95, 19.014], [2.105, 9.78, 15.804], [8.312, 2.787, 17.512], [10.584, 8.098, 19.134], [5.133, 6.885, 18.432], [6.849, 4.283, 17.56], [6.811, 4.271, 22.637], [6.786, 5.634, 18.971], [6.905, 0.575, 19.049], [3.397, 7.491, 14.248], [1.12, 7.376, 11.833], [10.312, 4.27, 22.639], [2.555, 7.865, 16.112], [3.31, 4.271, 22.639], [5.886, 9.786, 12.706], [5.907, 5.911, 14.266], [7.798, 10.395, 13.041], [9.581, 6.561, 16.288], [4.66, 3.515, 14.92], [5.024, 0.239, 17.194], [0.697, 7.14, 14.95], [1.222, 7.602, 17.661], [2.763, 1.95, 16.462]]}, "notes_on_the_results": {"known_limit": "Where our DFT code holds a lanthanide's 4f shell in the core, it uses pslibrary's PAW files with an added f projector. That projector was set by agreement with VASP, so a repeat in VASP isn't wholly independent. "}, "run_times": ["melt and quench of 2 cells with the learned potential PET-MAD, 64 runs (153 atoms): 2,595 to 5,361 s each on 4 vCPUs (AMD EPYC, Intel Xeon).", "r²SCAN relaxation in our DFT code, 128 runs (153 atoms): 208 to 2,687 s each on 16 vCPUs (AMD EPYC, Intel Xeon).", "HSE06 single point in our DFT code, 4 runs (153 atoms): 413 to 945 s each on 16 vCPUs (AMD EPYC, Intel Xeon)."]}